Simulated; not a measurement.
{"material": "amorphous AlN", "defect": "interstitial B", "method": "These results are calculated by density functional theory, in the hybrid HSE06 unless a key names another functional. The film is modelled by 6 periodic cells, with no surface, which were chosen from 12 for a low energy and a wide gap. First the learned potential PET-MAD-S 1.6 quenched them from the melt at about 100 K/ps, with springs to keep hot anions from pairing. r²SCAN then aged each by keeping whichever of over 100 local disturbances lowered it, and r²SCAN+rVV10 relaxed it to zero stress. Plain r²SCAN then relaxed its atoms once more. Each site is a random hollow of a cell. The film only relaxes about the defect, and isn't melted or annealed with it, so an impurity that was there during growth may be bonded otherwise. The search can move the defect by a bond or more, and to another place at each charge. Our plane-wave PAW DFT code relaxed each charge at fixed volume and spin, first in r²SCAN (500 eV) from distorted starts and from the neighbouring charges' structures, and then in HSE06 (450 eV) from the best of those, at the k-point (¼, ¼, ¼), with Γ too for the band edges. Spin–orbit coupling and zero-point motion are left out. Charged cells have Kumagai and Oba's correction, and vertical levels that of Gake et al., both in our own code, with the film's dielectric constants from perturbation theory in r²SCAN, at Γ in one to three of its cells.", "known_error": "In our tests, mostly on vacancies, H and main-group guests in oxides and nitrides, a site's thermodynamic level in HSE06 moved by 0.05 eV in VASP at the same structures (root mean square), by 0.2 in a cell four times as large, and by 0.2 with 60% more starts, which moved a mean of six sites by 0.1. Most hardly moved, and a few by 1 eV or more. Those starts moved HSE06's vertical levels by 0.4 eV, and formation energies in both HSE06 and r²SCAN by 0.2, apart from two sites in Si₃N₄. Where we compared them, HSE06's gaps of such cells lay from about 1.5 eV under measured ones (SiO₂ and AlN) to about 1 over (Nb₂O₅), so whether a level near an edge is in a real film's gap isn't settled.", "check_against_measurements": "We found no measured level of an identified defect in an amorphous nitride. In HSE06, eleven vertical levels in amorphous oxides were 0.9 eV from measured absorption, photoemission and detrapping energies (root mean square), which misses our bar of 0.6, though an absorption also has the attraction that these leave out. The error in a change was 1.2 eV, against 2.1 for predicting none. HSE06's thermodynamic levels in two silicate glasses failed against redox potentials in melts: under 80% of pairs were in order, and changes were worse than predicting none. A melt compensates each charge and these cells don't, and the errors follow the defect's charge, by about 1 eV for each unit.", "definitions": "A level is the Fermi level at which two relaxed charges are equal in energy, whatever barrier lies between them. A vertical level keeps the atoms of its first charge, and has no attraction between electron and hole. Each method's edges are its own highest filled and lowest empty levels of the same cell with nothing added. They can be tail states, and they and the film's own traps can lie on the miscoordinated atoms that a fast quench leaves. U is the level at which a charge gains an electron less that at which it loses one. It is given only at sites where every carrier is on or beside the defect, and the spin on the B changes in both steps with no bond between anions made or broken, so its mean needn't be the difference of the mean levels. A carrier counts as spread if under about half of it lies in a sphere of 15 atoms' volume. So small a cell can't hold a shallow, hydrogen-like state. A state with no unpaired electron is spin-restricted. Each method has its own state of each charge, which is the lowest that it found, except that one with a spread carrier has to be 0.7 eV lower to count, and one with a carrier trapped elsewhere 0.5 eV. Charges that weren't tried can be lower, as the film itself can trap further carriers. A bond is any contact within 0.45 Å of the covalent radii's sum that no third atom bridges at over 80°. Formation energies have the Fermi level at the method's own valence edge, and exchange atoms with α-rhombohedral B. They leave out what the glass itself gained, where undoing the defect shows a gain. If the B held all the change, its formal valence would be the charge. An atom's spin or share is that in its Voronoi cell.", "charges_tried": ["+3", "+2", "+1"], "site": "3 of 6", "place_angstrom": [7.19, 8.92, 2.52], "the_host_cells_atoms_by_number_of_bonds_in_r2scan": {"Al": {"4": 52, "5": 2}, "N": {"3": 3, "4": 48, "5": 3}}, "structure_before_relaxing_made_from_the_r2scan_host": {"lattice_angstrom": [[10.705, 0.008, -0.05], [0.007, 10.596, -0.036], [-0.052, -0.034, 10.426]], "positions_angstrom": {"Al1": [0.18, 5.6, 6.19], "Al2": [9.74, 8.95, 0.03], "Al3": [0.81, 7.41, 4.49], "Al4": [8.64, 6.79, 5.51], "Al5": [7.85, 10.58, 8.71], "Al6": [9.98, 5.23, 3.28], "Al7": [3.62, 3.82, 0.92], "Al8": [7.0, 4.4, 2.62], "Al9": [1.84, 9.58, 0.05], "Al10": [10.07, 8.92, 7.12], "Al11": [5.59, 8.86, 8.34], "Al12": [6.46, 2.64, 7.84], "Al13": [5.96, 7.33, 3.9], "Al14": [3.19, 8.7, 2.7], "Al15": [0.47, 6.68, 9.17], "Al16": [4.3, 9.15, 5.43], "Al17": [2.91, 1.41, 4.51], "Al18": [7.41, 5.04, 7.98], "Al19": [2.12, 4.31, 3.84], "Al20": [-0.01, 2.29, 3.28], "Al21": [10.33, 1.39, 9.77], "Al22": [5.8, 7.03, 6.64], "Al23": [6.03, 1.78, 0.34], "Al24": [1.86, 9.56, 5.66], "Al25": [9.73, 3.55, 8.34], "Al26": [4.44, 5.4, 8.62], "Al27": [6.27, 4.8, 10.29], "Al28": [8.94, 8.24, 2.96], "Al29": [2.64, 1.92, 9.81], "Al30": [7.32, 9.58, 5.58], "Al31": [3.19, 8.3, 8.06], "Al32": [1.85, 4.06, 8.41], "Al33": [8.57, 0.94, 3.85], "Al34": [0.53, 4.23, 0.77], "Al35": [9.81, 0.95, 6.47], "Al36": [3.13, 6.24, 6.01], "Al37": [1.28, 0.94, 7.89], "Al38": [5.68, 10.45, 3.06], "Al39": [5.76, 1.91, 4.73], "Al40": [8.4, 3.54, 5.39], "Al41": [3.64, 7.24, 0.07], "Al42": [3.62, 3.23, 6.63], "Al43": [4.62, 9.96, 0.2], "Al44": [8.93, 6.2, 0.75], "Al45": [4.25, 5.97, 2.02], "Al46": [0.58, 10.03, 2.76], "Al47": [4.13, 0.78, 7.37], "Al48": [8.62, 3.26, 1.11], "Al49": [0.91, 7.22, 1.64], "Al50": [5.06, 4.71, 4.13], "Al51": [3.23, 1.11, 2.06], "Al52": [6.83, 8.67, 0.51], "Al53": [8.11, 7.39, 8.66], "Al54": [8.48, 0.32, 1.46], "N55": [9.85, 3.17, 10.23], "N56": [0.58, 10.27, 6.71], "N57": [6.72, 3.4, 0.99], "N58": [0.59, 3.99, 2.74], "N59": [9.0, 1.91, 2.27], "N60": [4.45, 5.41, 0.15], "N61": [7.79, 5.81, 9.69], "N62": [6.46, 10.6, 1.27], "N63": [7.19, 8.9, 9.14], "N64": [4.9, 6.19, 5.27], "N65": [6.61, 1.32, 9.07], "N66": [4.46, 1.24, 3.45], "N67": [10.4, 7.02, 3.04], "N68": [0.54, 9.0, 1.15], "N69": [2.75, 3.11, 5.08], "N70": [5.2, 2.13, 6.54], "N71": [2.11, 7.81, 9.44], "N72": [4.82, 8.82, 3.64], "N73": [5.82, 8.92, 6.45], "N74": [8.43, 8.01, 1.15], "N75": [1.66, 8.97, 3.89], "N76": [5.11, 8.23, 0.43], "N77": [7.69, 7.96, 4.39], "N78": [6.9, 0.4, 4.43], "N79": [9.37, 5.09, 5.05], "N80": [5.91, 5.89, 2.78], "N81": [3.18, 10.01, 1.32], "N82": [4.1, 2.0, 0.57], "N83": [2.02, 3.67, 10.25], "N84": [10.42, 1.91, 7.93], "N85": [4.74, 7.16, 8.19], "N86": [9.12, 0.07, 10.19], "N87": [3.3, 0.11, 5.81], "N88": [2.81, 7.11, 1.82], "N89": [0.28, 5.02, 7.99], "N90": [6.64, 3.56, 4.31], "N91": [1.51, 1.14, 3.07], "N92": [8.14, 3.51, 7.27], "N93": [2.87, 8.1, 6.28], "N94": [10.35, 7.49, 5.97], "N95": [7.57, 6.6, 7.03], "N96": [9.39, 10.05, 2.99], "N97": [3.17, 4.89, 7.42], "N98": [8.66, 4.9, 2.04], "N99": [3.66, 4.38, 2.74], "N100": [1.35, 0.59, 9.76], "N101": [5.85, 4.27, 8.54], "N102": [9.58, 2.03, 4.94], "N103": [4.12, 9.98, 8.68], "N104": [2.76, 2.12, 7.95], "N105": [9.89, 8.01, 8.79], "N106": [0.11, 6.04, 0.43], "N107": [8.57, 10.18, 6.89], "N108": [1.65, 5.79, 4.98], "B109": [7.19, 8.92, 2.52]}}, "gap_in_hse06_ev": 3.42, "gap_in_r2scan_ev": 2.65, "levels": [{"charges": "+3/+2", "above_valence_edge_in_hse06_ev": 1.98, "below_conduction_edge_in_hse06_ev": 1.44, "above_valence_edge_in_r2scan_ev": 1.3}, {"charges": "+2/+1", "above_valence_edge_in_hse06_ev": 1.76, "below_conduction_edge_in_hse06_ev": 1.67, "above_valence_edge_in_r2scan_ev": 1.23}, {"charges": "+3/+1", "above_valence_edge_in_hse06_ev": 1.87, "below_conduction_edge_in_hse06_ev": 1.56, "above_valence_edge_in_r2scan_ev": 1.26}], "vertical_levels": [{"from_charge": "+2", "to_charge": "+3", "above_valence_edge_in_hse06_ev": 0.44, "below_conduction_edge_in_hse06_ev": 2.99}, {"from_charge": "+2", "to_charge": "+1", "above_valence_edge_in_hse06_ev": 3.04, "below_conduction_edge_in_hse06_ev": 0.39}, {"from_charge": "+1", "to_charge": "+2", "above_valence_edge_in_hse06_ev": 0.34, "below_conduction_edge_in_hse06_ev": 3.09}], "u_by_charge_in_hse06_ev": {"+2": -0.23}, "states_in_hse06": [{"charge": "+3", "unpaired_electrons": 0, "lowest_of_the_charges_tried_at_fermi_levels": "below 1.87 eV", "formation_energy_in_r2scan_ev": -2.22, "correction_included_in_hse06_ev": 1.82, "bonds_of_the_added_B": "N at 1.45, N at 1.45, N at 1.54 Å", "unpaired_electrons_tried_in_either_method": [0], "starts": {"HSE06": 1, "r²SCAN": 17}, "largest_force_ev_per_angstrom": 0.006, "relaxed_positions_of_atoms_that_moved_over_0.15_angstrom": {"Al7": [3.71, 3.99, 0.97], "Al8": [6.83, 4.45, 2.6], "Al11": [5.64, 8.83, 8.13], "Al13": [6.05, 7.45, 3.72], "Al14": [3.09, 8.82, 2.73], "Al22": [5.78, 7.0, 6.42], "Al27": [6.39, 4.65, 10.17], "Al41": [3.41, 7.16, 0.27], "Al42": [3.71, 3.21, 6.77], "Al43": [4.7, 9.82, 0.16], "Al45": [3.95, 6.18, 2.99], "Al50": [4.69, 4.15, 4.33], "N60": [4.63, 5.56, 0.16], "N64": [4.75, 6.14, 4.9], "N69": [3.12, 3.23, 5.04], "N73": [5.82, 8.89, 6.29], "N76": [5.17, 7.96, 0.54], "N80": [5.84, 6.2, 2.33], "N83": [2.1, 3.84, 10.27], "N85": [4.8, 7.14, 8.01], "N88": [2.72, 7.13, 2.0], "B109": [5.38, 6.61, 1.01]}}, {"charge": "+2", "unpaired_electrons": 1, "carriers": "on or beside the defect", "formation_energy_in_r2scan_ev": -0.92, "correction_included_in_hse06_ev": 0.84, "bonds_of_the_added_B": "N at 1.52, N at 1.53, N at 1.62, Al at 2.27 Å", "atoms_with_most_spin": [{"atom": "B109", "spin": 0.4}, {"atom": "Al27", "spin": 0.14, "from_the_added_atom_angstrom": 2.3, "bonds": "N at 1.86, N at 1.87, N at 1.92, N at 2.20, B at 2.27 Å"}], "unpaired_electrons_tried_in_either_method": [1], "starts": {"HSE06": 1, "r²SCAN": 26}, "largest_force_ev_per_angstrom": 0.012, "relaxed_positions_of_atoms_that_moved_over_0.15_angstrom": {"Al7": [3.67, 3.98, 0.95], "Al8": [6.81, 4.48, 2.58], "Al11": [5.65, 8.79, 8.15], "Al13": [6.02, 7.43, 3.71], "Al22": [5.77, 6.97, 6.42], "Al27": [6.48, 4.78, 10.19], "Al41": [3.44, 7.14, 0.31], "Al42": [3.7, 3.19, 6.77], "Al43": [4.71, 9.77, 0.19], "Al45": [3.95, 6.15, 2.94], "Al50": [4.68, 4.16, 4.33], "N61": [8.01, 5.71, 9.51], "N64": [4.73, 6.11, 4.93], "N69": [3.11, 3.22, 5.04], "N76": [5.17, 7.94, 0.54], "N80": [5.77, 6.17, 2.37], "N85": [4.8, 7.12, 8.02], "N88": [2.71, 7.14, 2.02], "B109": [5.53, 6.5, 0.91]}}, {"charge": "+1", "unpaired_electrons": 0, "carriers": "on or beside the defect", "lowest_of_the_charges_tried_at_fermi_levels": "above 1.87 eV", "formation_energy_in_r2scan_ev": 0.31, "correction_included_in_hse06_ev": 0.24, "bonds_of_the_added_B": "N at 1.61, N at 1.62, N at 1.73, Al at 2.12 Å", "other_minima": [{"uncorrected_energy_over_this_in_hse06_ev": 0.08, "unpaired_electrons": 0}], "unpaired_electrons_tried_in_either_method": [0, 2], "starts": {"HSE06": 2, "r²SCAN": 42}, "largest_force_ev_per_angstrom": 0.03, "relaxed_positions_of_atoms_that_moved_over_0.15_angstrom": {"Al8": [6.82, 4.48, 2.55], "Al11": [5.65, 8.8, 8.21], "Al18": [7.46, 5.02, 7.83], "Al27": [6.66, 4.87, 10.22], "Al41": [3.43, 7.25, 0.23], "Al42": [3.72, 3.22, 6.77], "Al43": [4.73, 9.79, 0.22], "Al45": [3.95, 5.97, 2.28], "Al50": [4.72, 4.31, 4.33], "N60": [4.25, 5.56, 0.25], "N61": [8.24, 5.63, 9.43], "N64": [4.86, 6.1, 5.12], "N69": [3.15, 3.25, 5.04], "N76": [5.16, 7.95, 0.54], "N80": [5.77, 6.13, 2.37], "N88": [2.67, 7.18, 1.96], "B109": [5.64, 6.43, 0.8]}}]}